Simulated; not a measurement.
{"formula": "Li2BaGeTe3S", "space_group": "Cm", "property": "band gap", "method": {"name": "HSE06, without phonons or spin–orbit coupling, but for the values that name the coupling", "program": "dft", "known_error": "In our tests on 150 semiconductors to which it gave 1 to 4 eV, HSE06 missed the measured gap by 0.3 eV on average, and was up to about 1 eV too narrow in ionic ones."}, "notes": ["The change that spin–orbit coupling makes to the gap is from HSE06 made self-consistent with it.", "Coordinates of k are in the reciprocal axes of the conventional cell."], "structure": {"cell": {"a": 8.782, "b": 10.533, "c": 6.623, "beta": 129.85}, "sites": [["Li", "4b", 0, 0.2271, 0], ["Ba", "2a", 0.4637, 0, 0.489], ["Ge", "2a", 0.9893, 0, 0.5467], ["Te", "2a", 0.6231, 0, 0.1242], ["Te", "4b", 0.1442, 0.2003, 0.5183], ["S", "2a", 0.0156, 0, 0.9044]], "relaxed_in": "r²SCAN+rVV10", "starting_structure": "a calculated one from the Open Quantum Materials Database"}, "values": {"band_gap_eV": 1.21, "gap_type": "direct", "valence_top_at": "zone-boundary point k = (1, 0, −0.5)", "conduction_bottom_at": "zone-boundary point k = (1, 0, −0.5)", "least_direct_gap_eV": 1.21, "band_gap_with_spin_orbit_eV": 1.21, "least_direct_gap_with_spin_orbit_eV": 1.21}, "ground_state": {"method": "r²SCAN+rVV10", "program": "dft", "energy_above_hull_meV_per_atom": 38, "band_gap_eV": 0.75, "band_gap_with_spin_orbit_eV": 0.76, "magnetic_order": "none"}, "run_times": {"this_property": ["HSE06 single point with band energies (8 atoms, 60 k-points, bands at 2 k-points): 31 s on 16 vCPUs (Intel Xeon).", "HSE06 single point (8 atoms, 16 k-points): 7 s on 16 vCPUs (Intel Xeon).", "HSE06+SOC single point (8 atoms, 16 k-points): 58 s on 16 vCPUs (Intel Xeon).", "Together these used 26 vCPU-minutes."]}}